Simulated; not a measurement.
{"formula": "CaSi2B2O8", "space_group": "P-1", "property": "elastic stiffness", "method": {"name": "r²SCAN, from the stresses under strains of about 1% with the atoms relaxed, at 0 K", "program": "dft", "known_error": "In our tests of r²SCAN on semiconductors and insulators without moments, the bulk modulus was typically 6% from the measured one (167 crystals), and the shear modulus 4%, mostly too high (57)."}, "notes": ["The constants are the independent ones, in Voigt's notation, with x along a and y in the plane of a and b.", "The first three moduli are a polycrystal's, as Hill's means of Reuss's and Voigt's bounds, and they give the sound speeds and the Debye temperature. The hydrostatic bulk modulus is a single crystal's, in the limit of zero pressure. The minimum conductivity is Cahill's estimate of what vibrations alone would carry in the same solid fully disordered, at high temperature, and isn't the crystal's.", "An elastically stable crystal can still have unstable vibrations.", "The remaining notes are on the crystal's structure and ground state.", "The gap in r²SCAN is typically 20 to 30% too narrow, by our tests."], "structure": {"cell": {"a": 5.65, "b": 5.676, "c": 7.011, "alpha": 104.13, "beta": 90.91, "gamma": 95.82}, "sites": [["Ca", "2i", 0.0822, 0.3171, 0.2211], ["Si", "2i", 0.3152, 0.8254, 0.5109], ["Si", "2i", 0.4344, 0.9054, 0.1564], ["B", "2i", 0.0576, 0.2036, 0.7691], ["B", "2i", 0.3829, 0.5268, 0.7759], ["O", "2i", 0.0406, 0.7621, 0.4113], ["O", "2i", 0.1295, 0.8798, 0.109], ["O", "2i", 0.1906, 0.4353, 0.8792], ["O", "2i", 0.2422, 0.0202, 0.7376], ["O", "2i", 0.3014, 0.5797, 0.6021], ["O", "2i", 0.3873, 0.074, 0.3947], ["O", "2i", 0.4276, 0.6434, 0.2571], ["O", "2i", 0.4897, 0.2103, 0.0829]], "relaxed_in": "r²SCAN", "starting_structure": "a calculated one from the Materials Cloud three-dimensional crystals database, as copied in the data set Massive Atomic Diversity"}, "values": {"bulk_modulus_GPa": 169, "shear_modulus_GPa": 126, "young_modulus_GPa": 302, "poisson_ratio": 0.2, "elastically_stable": true, "elastic_constants_GPa": {"C11": 351, "C12": 141, "C13": 56.9, "C22": 344, "C23": 84.6, "C33": 314, "C44": 126, "C55": 127, "C66": 167, "C14": -28.6, "C15": -29.1, "C16": 18.2, "C24": 11.0, "C25": -1.4, "C26": -3.1, "C34": -56.7, "C35": 18.9, "C36": 17.5, "C45": -6.9, "C46": 9.2, "C56": -6.3}, "density_g_per_cm3": 3.77, "hydrostatic_bulk_modulus_GPa": 163, "bulk_modulus_bounds_GPa": [163, 175], "shear_modulus_bounds_GPa": [119, 132], "universal_anisotropy_index": 0.63, "bulk_over_shear_modulus": 1.34, "young_moduli_along_x_y_z_GPa": [275, 264, 259], "linear_compressibilities_along_x_y_z_per_TPa": [2.04, 1.33, 2.78], "longitudinal_sound_speed_km_per_s": 9.45, "transverse_sound_speed_km_per_s": 5.78, "mean_sound_speed_km_per_s": 6.38, "debye_temperature_K": 937, "minimum_lattice_thermal_conductivity_W_per_m_K": 2.8}, "measured": ["Measured on CaB2Si2O8 (Pnma): Debye temperature 723 K (single crystal, from elastic constants, mean sound speed from measured single-crystal elastic constants).", "Measured on CaB2Si2O8 (danburite, Pnma): bulk modulus 113.6 GPa (single crystal, isothermal, K' fixed at 4, single-crystal X-ray diffraction).", "Measured on CaB2Si2O8 (danburite, Pnma): bulk modulus 113.6 GPa (single crystal, 298 K, pressure derivative fixed at 4, single-crystal X-ray diffraction).", "Measured on CaB2Si2O8 (danburite, Pnma): density 3 g/cm³ (single crystal).", "Measured on CaB2Si2O8 (danburite, Pnma): density 3 g/cm³ (298 K, specific gravity).", "Measured on CaB2Si2O8 (Pnma): mean speed of sound 5.307 km/s (measured elastic constants).", "Measured on CaB2Si2O8 (danburite, Pnma): shear modulus 64.2 GPa (single crystal, 298 K, isotropic average).", "Measured on CaB2Si2O8 (danburite, Pnma): shear modulus 64.2 GPa (single crystal, 298 K, isotropic aggregate value)."], "ground_state": {"method": "r²SCAN", "program": "dft", "energy_above_hull_meV_per_atom": 159, "magnetic_order": "none"}, "notes_on_the_results": {"notes": ["The remaining notes are on the crystal's structure and ground state.", "The crystal lies 159 meV per atom above another structure of this formula, a measured one (COD 9011472) in space group Pnma."]}, "run_times": {"this_property": ["r²SCAN relaxation in a fixed cell for the elastic constants, 13 runs (26 atoms, 96 k-points): from 19 s (5 steps) to 46 s (7 steps) on 16 vCPUs (AMD EPYC), summing to 6.3 min."]}}